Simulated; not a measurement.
{"formula": "InTaSe2", "space_group": "P-6m2", "property": "electron–phonon coupling and superconductivity", "method": {"name": "An attempt at harmonic phonons and their coupling to the electrons by linear response in PBEsol, with spin–orbit coupling", "program": "dft", "known_error": "In our tests on 11 heavy superconductors it gave 0.4 to 3.4 times the measured transition temperatures, and typically 0.8 times."}, "notes": ["The second relaxation has no spin–orbit coupling.", "It's in PBEsol since the DFT code's linear response in r²SCAN doesn't take spin–orbit coupling."], "values": {"electron_phonon_coupling_lambda": null, "superconducting_temperature_K": null}, "structure": {"cell": {"a": 3.435, "c": 9.345}, "sites": [["In", "1a", 0, 0, 0], ["Ta", "1d", "1/3", "2/3", 0.5], ["Se", "2g", 0, 0, 0.3225]], "relaxed_in": "r²SCAN", "starting_structure": "a calculated one from the Materials Project"}, "ground_state": {"method": "r²SCAN", "program": "dft", "energy_above_hull_meV_per_atom": 0, "magnetic_order": "none"}, "notes_on_the_results": {"notes": ["No value is given. In PBEsol it has an imaginary harmonic phonon, of 2.2i meV at q = (0.5, 0, 0) in the reciprocal axes of the cell that is given. The crystal may distort, or be held by its atoms' own motion, or the functional may be wrong. A mode this small can also come from too few k-points. In that phonon, In has 100% of the atoms' mean square displacement. That displacement is 100% in the plane of a and b. Of the mean square motion between In and its nearest neighbours (Se), nearly all is across the bonds. For the linear response, the crystal was first relaxed again in PBEsol, where its volume is 3.8% smaller."]}, "run_times": {"this_property": ["PBEsol single point (4 atoms, 147 k-points): 5 s on 4 vCPUs (AMD EPYC).", "PBEsol relaxation, 2 runs (4 atoms, 6 steps): 14 s (484 k-points) and 33 s (2,800 k-points) on 4 vCPUs (AMD EPYC).", "PBEsol+SOC DFPT electron–phonon coupling with its ground state, Boltzmann resistivity and Eliashberg equations, stopped early after an imaginary phonon (4 atoms, 256 k-points, 32-point q-mesh): 25 min on 60 vCPUs (Intel Xeon).", "Together these used 25 vCPU-hours."]}}